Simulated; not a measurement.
{"formula": "RuSb2O6", "space_group": "P4_2/mnm", "property": "band gap", "method": {"name": "HSE06, without phonons or spin–orbit coupling", "program": "dft", "known_error": "In our tests HSE06 closed several narrow gaps, of up to 0.3 eV, and an optical one of 0.75 eV. A zero can also be false where the real crystal has a lower symmetry."}, "notes": ["The calculation keeps the crystal's symmetry, so it could miss a gap that needs orbitals or charges to order, or atoms to pair.", "Spin–orbit coupling, which is left out, can open a gap in a partly filled 4d or 5d shell.", "The remaining notes are on the crystal's structure and ground state.", "Without a U, r²SCAN can turn an insulating oxide or halide with moments into a metal.", "r²SCAN can give a metal moments that are too large, or that the real one lacks, and can choose the wrong order."], "caution": "Some of these results are doubtful; see the notes after them.", "values": {"band_gap_eV": 0.0}, "structure": {"cell": {"a": 4.7, "c": 9.493}, "sites": [["Ru", "2a", 0, 0, 0], ["Sb", "4e", 0, 0, 0.3335], ["O", "4f", 0.3099, 0.3099, 0], ["O", "8j", 0.3045, 0.3045, 0.3291]], "relaxed_in": "r²SCAN", "starting_structure": "a guess, made by putting other elements into another crystal's structure, and relaxing or resizing it with learned potentials"}, "ground_state": {"method": "r²SCAN", "program": "dft", "energy_above_hull_meV_per_atom": 92, "band_gap_eV": 0.0, "band_gap_with_spin_orbit_eV": 0.0, "magnetic_order": "ferromagnetic", "kind_of_order_is_decided_in_this_method": false}, "notes_on_the_results": {"notes": ["HSE06 loses the moments that r²SCAN has, so its result is for a state without any.", "The bands touch, cross or nearly do, so any gap is under 0.05 eV.", "The band edges aren't followed once the gap has closed, so how far the bands overlap or have crossed is unknown.", "The remaining notes are on the crystal's structure and ground state.", "The magnetic order is undecided, since a rougher run with opposed spins, which are slight within the atomic spheres, ended near or below parallel spins and wasn't followed up."]}, "run_times": {"this_property": ["HSE06 single point with band energies (18 atoms, 64 k-points, bands at 6 k-points, spin-polarised): 55 s on 16 vCPUs (AMD EPYC).", "PBEsol+U single point (18 atoms, 18 k-points, spin-polarised): 9 s on 4 vCPUs (AMD EPYC).", "HSE06 single point (18 atoms, 64 k-points, spin-polarised): 88 s on 16 vCPUs (AMD EPYC).", "Together these used 39 vCPU-minutes."]}}